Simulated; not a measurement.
{"formula": "As2Se2S", "space_group": "C2/m", "property": "surface energy and band edges", "of": {"face": "(0 0 1)", "termination": "As, with Se at 0.87 Å beneath it as cut"}, "method": {"name": "r²SCAN+rVV10 on a slab, with HSE06 for the band edges that are marked so", "program": "dft", "known_error": "In our tests on ten faces, ionisation energies were on average 0.4 eV off in HSE06 and 0.8 in r²SCAN, and up to 1.1 and 1.7 too low (MgO), and seven faces' affinities 0.3 and 0.4 eV off on average, and up to 0.9 and 1.2; the surface energy is untested."}, "notes": ["Layers, chains or molecules can stay where the learned potential left them, with forces under the limit, so the outer atoms' moves are unsure.", "The cut breaks no bond between nearest neighbours.", "The slab is bare and stoichiometric. A learned potential (PET-OMat) chose its cut and starting positions, from which r²SCAN+rVV10 relaxed it, with its middle held. A reconstruction may have been missed."], "caution": "The crystal's structure or ground state is in some doubt; see the notes after the results.", "values": {"surface_energy_J_per_m2": 0.26, "ionisation_energy_eV": 4.86, "electron_affinity_eV": 4.09, "ionisation_energy_hse06_eV": 5.0, "electron_affinity_hse06_eV": 3.89, "gap_at_face_eV": 0.78, "tensile_surface_stress_averaged_over_directions_N_per_m": 0.2, "outer_atoms_move_out_from_slab_middle_A": {"As": -0.09}}, "structure": {"cell": {"a": 13.73, "b": 3.672, "c": 9.455, "beta": 95.85}, "sites": [["As", "4i", 0.1076, 0, 0.4223], ["As", "4i", 0.2938, 0, 0.8689], ["Se", "4i", 0.2672, 0, 0.3302], ["Se", "4i", 0.4758, 0, 0.7204], ["S", "4i", 0.1431, 0, 0.9568]], "relaxed_in": "r²SCAN+rVV10", "starting_structure": "a calculated one, made by putting other elements into a structure from the Materials Project or the Crystallography Open Database and relaxing it with the learned potential PET-OMat", "slab": {"atoms": 30, "thickness_A": 28.2, "surface_cell": {"a": 3.67, "b": 7.11, "gamma": 105.0}}}, "ground_state": {"method": "r²SCAN+rVV10", "program": "dft", "energy_above_hull_meV_per_atom": 36, "magnetic_order": "none"}, "notes_on_the_results": {"notes": ["The remaining notes are on the crystal's structure and ground state.", "Another structure of this formula, one from our own calculations in space group P1, whose strongest bonds, judged by their lengths, form layers, lies 34 meV per atom below the crystal.", "At its size, the gap in r²SCAN+rVV10 is typically 20 to 40% too narrow, by our tests, and can be under half the real one."]}, "run_times": {"this_property": ["The learned potential PET-OMat, first guess at the structure, which DFT may not use (10 atoms): 14 s on 4 vCPUs (AMD EPYC).", "The learned potential PET-OMat, screening and relaxations of candidate slabs, 3 runs (at most 128 atoms): from 31 s (1 face) to 3.1 min (15 faces) on 16 vCPUs, summing to 4.8 min.", "r²SCAN+rVV10 relaxation in a fixed cell (20 atoms, 18 k-points, cell with vacuum, 9 steps): 4 s on one H100 GPU.", "r²SCAN+rVV10 single point, 4 runs: from 14 s (10 atoms, 120 k-points) to 31 s (20 atoms, 24 k-points, cell with vacuum) on 4 vCPUs (Intel Xeon 6975P-C), summing to 90 s.", "r²SCAN+rVV10 relaxation in a fixed cell, 5 runs (cell with vacuum): from 22 s (20 atoms, 36 k-points, 7 steps) to 46 s (40 atoms, 12 k-points, 5 steps) on 16 vCPUs (AMD EPYC), summing to 3.1 min.", "r²SCAN+rVV10 single point, 6 runs (cell with vacuum): from 13 s (30 atoms, 10 k-points) to 40 s (40 atoms, 24 k-points) on 16 vCPUs (AMD EPYC), summing to 2.3 min.", "r²SCAN+rVV10 single point, 2 runs (20 atoms, cell with vacuum): 17 s (10 k-points) and 29 s (15 k-points) on 4 vCPUs (AMD EPYC).", "r²SCAN+rVV10 single point with band energies, 3 runs (cell with vacuum): from 28 s (30 atoms, 24 k-points, bands at 21 k-points) to 74 s (40 atoms, 24 k-points, bands at 24 k-points) on 16 vCPUs (AMD EPYC), summing to 2.5 min.", "r²SCAN+rVV10 single point with band energies, 2 runs (10 atoms, bands at 1 k-point): 13 s (81 k-points) and 14 s (96 k-points) on 4 vCPUs (AMD EPYC).", "HSE06 single point with band energies (10 atoms, 81 k-points, bands at 10 k-points): 41 s on 16 vCPUs (AMD EPYC).", "HSE06 single point, 3 runs (cell with vacuum): from 34 s (20 atoms, 10 k-points) to 1.9 min (30 atoms, 10 k-points) on 16 vCPUs (AMD EPYC), summing to 3.3 min.", "Together these used 4.6 vCPU-hours and 4 s of an H100.", "These runs were for 3 cuts of its faces together."]}}